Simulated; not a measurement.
{"formula": "CuTe", "space_group": "P4/nmm", "property": "band gap", "method": {"name": "HSE06, without phonons or spin–orbit coupling", "program": "dft", "known_error": "In our tests HSE06 closed several narrow gaps, of up to 0.3 eV, and an optical one of 0.75 eV. A zero can also be false where the real crystal has a lower symmetry."}, "notes": ["The calculation keeps the crystal's symmetry, so it could miss a gap that needs orbitals or charges to order, or atoms to pair."], "structure": {"origin_choice": 2, "cell": {"a": 3.812, "c": 6.241}, "sites": [["Cu", "2a", 0.75, 0.25, 0], ["Te", "2c", 0.25, 0.25, 0.2793]], "relaxed_in": "r²SCAN+rVV10", "starting_structure": "a calculated one from the Alexandria database"}, "values": {"band_gap_eV": 0.0, "band_gap_with_spin_orbit_eV": null}, "ground_state": {"method": "r²SCAN+rVV10", "program": "dft", "energy_above_hull_meV_per_atom": 0, "band_gap_eV": 0.0, "band_gap_with_spin_orbit_eV": 0.0, "magnetic_order": "none"}, "notes_on_the_results": {"notes": ["HSE06 with spin–orbit coupling wasn't run, since so plain a metal would have no gap with it either."]}, "run_times": {"this_property": ["HSE06 single point with band energies (4 atoms, 245 k-points, bands at 8 k-points): 20 s on 16 vCPUs (Intel Xeon).", "HSE06 single point (4 atoms, 245 k-points): 11 s on 16 vCPUs (Intel Xeon).", "Together these used 8.3 vCPU-minutes."]}}